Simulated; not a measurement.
{"reaction": "[Fe(C₃H₄N₂)(H₂O)₅]³⁺ + C₃H₄N₂ ⇌ [Fe(C₃H₄N₂)₂(H₂O)₄]³⁺ + H₂O", "what": "Binding of C₃H₄N₂, to give Fe(III) with 2 × pyrazole, at a net charge of +3", "ligand": {"name": "pyrazole", "as_a_neutral_molecule": "C₃H₄N₂", "SMILES_without_its_movable_protons,_and_with_its_donors_numbered": "c1cc[n-:1][n:2]1"}, "about": "An equilibrium in water at 25 °C and infinite dilution, of the sort that decides what wet etches, cleans and polishes dissolve and keep in solution. A complex here has one central atom, and is given in its lowest form found, with whatever number of bound waters that has. Ions and ligands are crossed to fill series, so many of these species would really precipitate, polymerise or react further, or form too slowly to be seen, and none of that is considered.", "series": ["Binding of C₃H₄N₂, to give M(III) with 2 × pyrazole, at a net charge of +3", "Binding of L, with a charge of 0, to give Fe(III) with 2 × L, at a net charge of +3", "Binding of C₃H₄N₂, to give Fe(III) with n × pyrazole, at a net charge of +3"], "method": {"solvent": "There are two models of the water, both inside a continuum. The fuller one gives each solute 12 explicit outer waters, beyond any that are bound to its centre. The other has no outer waters. The continuum has no hydrogen bonds, and hydrates small or highly charged ions too weakly, so without outer waters a reaction that neutralises charge is often too favourable by many powers of ten.", "structures": "The learned potential OrbMol-v2, with a cheap continuum and corrections from DFT, searched the number of bound waters, the donors, the protons' places, the shape and the conformation. The lowest forms were then relaxed in B3LYP-D4 by PySCF, in C-PCM water with SMD's radii, with def2-SVP on H to F, def2-TZVP on heavier atoms (less the main groups' f functions), and diffuse functions on N, chalcogens and halogens. They were ranked by their free energy in ωB97M-V, the main method, less 8 kJ/mol for each bound water, which is our estimate of its gain from outer waters. The lowest was given outer waters, as were any close second and any likely form with one or two more bound waters, which may last only among outer ones. The lowest of those was then taken, by that method and the potential's vibrations, or by DFT's own where those were in doubt. It's used in every method. The model with no outer waters uses the form from which that cluster was begun, which needn't be its own lowest. Except under its clusters, a species is described below as it is with no outer waters.", "outer_waters": "The learned potential searched about 250 arrangements of the outer waters on that form, and B3LYP-D4 relaxed the whole of the likeliest cluster in which the solute keeps its protons and ligands. Its vibrations are from one-sided differences of DFT's forces, less the potential's estimate of their anharmonic error. A solute X has the chemical potential of X(H₂O)₁₂, less that of (H₂O)₁₂ at a twelfth of the liquid's concentration. One minimum so stands for the liquid's many arrangements. Bound waters may come off as it relaxes, which leaves more than 12 outer ones, and those further ones are subtracted at water's own chemical potential. The solute's conformation isn't searched again among the waters, so it may keep an inner hydrogen bond that they would really open. A free ligand, or an ion with only water's ligands, usually has the mean of two or three independent searches. Any CCSD(T) value with outer waters is ωB97M-V's, plus what CCSD(T) changes in the reaction without them, in which each proton is for this counted as H₃O⁺ less H₂O. There is none if a species has another form among the waters.", "free_energies": "All methods share the terms for nuclear motion: a rigid rotor with B3LYP-D4's unscaled harmonic vibrations, from differences of its forces, with Grimme's free-rotor entropy for modes under about 100 cm⁻¹. Small imaginary wavenumbers, which waters' nearly free turns often give, count as real. The terms include the spin's multiplicity and the symmetry number, which for a complex and its clusters is that of its donors on the nearest ideal polyhedron, halved if it's chiral and its ligand isn't. A linear complex has the whole molecule's, if that is larger. Other forms, conformers and orbital degeneracy aren't counted. Solutes are at 1 mol/L, and water is the pure liquid.", "stand_ins": "So it searched again, with a closed-shell element standing in for the centre, for the forms of [Fe(C₃H₄N₂)(H₂O)₅]³⁺, and for the forms of [Fe(C₃H₄N₂)₂(H₂O)₄]³⁺. DFT relaxed both results with the real element, and the second was taken if it was clearly lower or a new form.", "energies": "Final energies are single points by PySCF, in the def2-TZVPD basis with density fitting, in SMD's continuum of water at 25 °C, with SMD18's radii for Br and I and at least 2 Å for each metal. Elements past Kr have def2's scalar-relativistic core potentials, and there is no other relativity, no spin–orbit coupling and no counterpoise correction. The second continuum is C-PCM, with 1.2 times the van der Waals radii (1.32 Å for H, and at least 2.4 Å for metals) and no surface tensions. The values in a vacuum are on the same structures. There most ions with two or more negative charges don't bind their last electrons, which only the basis holds in. ωB97M-V was repeated in def2-QZVPPD, as a check of the basis. Psi4 repeated ωB97M-V as a second code, with PCMSolver's IEF-PCM on the same spheres, in the median of five tilings. It began from PySCF's orbitals in a small basis, and took from PySCF SMD's surface tensions and any core potentials' integrals. Open shells are unrestricted. Several fillings of the centre's open shell were tried where its levels lie close.", "water": "With outer waters, a water molecule's chemical potential is the step from (H₂O)₁₂ to (H₂O)₁₃, by the means of about 16 searches of each. Without them, it's that of one molecule in the continuum, at 55.34 mol/L.", "properties": "Charges, spins and Wiberg's bond orders are of ωB97M-V's orbitals in SMD, in intrinsic atomic orbitals that are built on the free atoms' Hartree–Fock orbitals. The frontier levels are that calculation's too, where the lowest empty one is often a diffuse state, and the dipole is about the centre of mass.", "tests": "Of 464 species that were searched again with twice the starts, 13 came out over 14 kJ/mol lower with outer waters, which is 2.5 powers of ten in a constant, and 13 as much higher. The largest fall was 25 kJ/mol. Of 925 searches of outer waters on ions that had several, 1 ended over 25 kJ/mol above their middle one, or the lower of two. Such a stray is left out, but wouldn't be noticed in a complex with a ligand, which nearly always has only one. In 189 reactions with no outer waters, ωB97M-V/def2-QZVPPD was 2.9 kJ/mol from the main method on average (4.2% of their free energies' mean size). In 189 reactions with no outer waters, ωB97M-V by Psi4 was 0.9 kJ/mol from the main method on average (1.3% of their free energies' mean size).", "runs": "The runs below include those on rival forms, whose warnings needn't apply to the forms that are used."}, "results": [{"model": "with 12 outer waters", "equation": "[Fe(C₃H₄N₂)(H₂O)₅]³⁺ + C₃H₄N₂ ⇌ [Fe(C₃H₄N₂)₂(H₂O)₄]³⁺ + H₂O", "known_error": "Against 553 binding constants that were measured, or follow from measured constants, ωB97M-V's values with 12 outer waters were 2.5 powers of ten off on average (50% of their mean size), with a mean error of +1.8. The other methods' average misses were: PBE0-D3(BJ) 3.3, r²SCAN-D4 2.9, CCSD(T) 2.5 (on 131). Between like-charged cases that differ only in the ion or the ligand, the 2741 changes were off by 67% of their measured mean size, and 92% of the 1754 of a power of ten or more had the right sign. Within one oxidation state, the 2708 changes were off by 67% of their measured mean size, and 92% of the 1736 of a power of ten or more had the right sign. The check of ωB97M-V, whose marks were 2 powers of ten, 50% and 85%, was missed. For the 270 with a ligand that we class, like this one, as binding by one donor, the mean error was +0.3, with a standard deviation of 1.9. For the 19 with this ion, the mean error was +2.4, with a standard deviation of 4.2. Too few have this case's charges or this ligand to give an error for those.", "scatter": "Independent searches of one solute's outer waters scatter by about 6 kJ/mol, which here is a standard deviation of about 1.5 in the value.", "log₁₀ K of binding": {"ωB97M-V": 3.3, "PBE0-D3(BJ)": 2.9, "r²SCAN-D4": 3.3}, "agreement": "The 3 methods agree in sign, and span 0.4, or 12% of ωB97M-V's value. They share the structures and the model of the water, whose errors aren't in that spread."}, {"model": "with no outer waters", "equation": "[Fe(C₃H₄N₂)(H₂O)₅]³⁺ + C₃H₄N₂ ⇌ [Fe(C₃H₄N₂)₂(H₂O)₄]³⁺ + H₂O", "known_error": "Against 553 binding constants that were measured, or follow from measured constants, ωB97M-V's values with no outer waters were 9.3 powers of ten off on average (185% of their mean size), with a mean error of +9.3. The other methods' average misses were: PBE0-D3(BJ) 10.0, r²SCAN-D4 10.1, LC-ωPBE-D3(BJ) 10.4, CCSD(T) 9.1 (on 188). Between like-charged cases that differ only in the ion or the ligand, the 2741 changes were off by 121% of their measured mean size, and 93% of the 1754 of a power of ten or more had the right sign. Within one oxidation state, the 2708 changes were off by 120% of their measured mean size, and 93% of the 1736 of a power of ten or more had the right sign. The check of ωB97M-V, whose marks were 2 powers of ten, 50% and 85%, was missed. For the 270 with a ligand that we class, like this one, as binding by one donor, the mean error was +6.9, with a standard deviation of 5.1. For the 19 with this ion, the mean error was +18.2, with a standard deviation of 9.7. Too few have this case's charges or this ligand to give an error for those.", "log₁₀ K of binding": {"ωB97M-V": 2.9, "PBE0-D3(BJ)": 3.8, "r²SCAN-D4": 3.5, "LC-ωPBE-D3(BJ)": 4.1}, "agreement": "The 4 methods agree in sign, and span 1.2, or 41% of ωB97M-V's value. They share the structures and the model of the water, whose errors aren't in that spread.", "in_another_continuum": {"ωB97M-V in C-PCM": 5.0}, "repeats": {"ωB97M-V": 2.91, "ωB97M-V/def2-QZVPPD": 2.4, "ωB97M-V by Psi4": 3.0}}], "free_energy's_parts_kJ_per_mol": {"ωB97M-V energy in a vacuum": -158.4, "ωB97M-V SMD solvation": 120.5, "B3LYP-D4 nuclear motion, with spin and symmetry": 21.4, "total with no outer waters": -16.6, "ωB97M-V change to the model with outer waters": -2.1, "total with 12 outer waters": -18.7}, "species": [{"species": "[Fe(C₃H₄N₂)(H₂O)₅]³⁺", "spin": "sextet", "spins_tried": ["sextet"], "ωB97M-V_⟨S²⟩": 8.755, "coordination_number": 6, "shape": "octahedral", "opposite_each_other": ["H₂O and H₂O", "H₂O and H₂O", "H₂O and ring N of C₃H₄N₂"], "bonds_to_the_centre": [{"donor": "ring N of C₃H₄N₂", "B3LYP-D4_lengths_Å": [2.024], "ωB97M-V_bond_orders": [0.36]}, {"donor": "H₂O", "B3LYP-D4_lengths_Å": [2.034, 2.051, 2.052, 2.066, 2.079], "ωB97M-V_bond_orders": [0.26, 0.25, 0.25, 0.24, 0.22]}], "ωB97M-V_charges_e": {"Fe": 1.99, "C₃H₄N₂": 0.24, "H₂O, on average": 0.15}, "ωB97M-V_spin_on_the_centre": 4.39, "the_ligands'_movable_protons_are_on": {"ring N": 1}, "most_positive_proton": {"on": "O", "ωB97M-V_charge_e": 0.459, "B3LYP-D4_bond_length_Å": 0.974}, "ωB97M-V_levels_eV": {"highest filled": -10.314, "lowest empty": -2.69}, "ωB97M-V_dipole_D": 12.95, "ωB97M-V_SMD_solvation_energy_kJ_per_mol": -1791.5, "B3LYP-D4_zero_point_energy_kJ_per_mol": 517.6, "symmetry_number": 4, "searched": {"relaxations by the learned potential": 704, "constitutions ranked by DFT": 26, "forms that DFT began to relax": 11}, "its_clusters_with_outer_waters": [{"hydrogen_bonds_given_to_the_outer_waters": 10, "hydrogen_bonds_taken_from_them": 1, "ωB97M-V_charge_on_them_e": 0.84, "B3LYP-D4_bonds_to_the_centre_Å": {"ring N of C₃H₄N₂": [2.083], "H₂O": [1.987, 2.027, 2.068, 2.075, 2.075]}, "ωB97M-V_chemical_potential_less_that_with_no_outer_waters_kJ_per_mol": -87.9}]}, {"species": "C₃H₄N₂", "spin": "singlet", "the_ligands'_movable_protons_are_on": {"ring N": 1}, "most_positive_proton": {"on": "N", "ωB97M-V_charge_e": 0.366, "B3LYP-D4_bond_length_Å": 1.018}, "ωB97M-V_most_negative_donor's_charge_e": -0.34, "ωB97M-V_levels_eV": {"highest filled": -9.419, "lowest empty": 1.356}, "ωB97M-V_dipole_D": 3.29, "ωB97M-V_SMD_solvation_energy_kJ_per_mol": -28.4, "B3LYP-D4_zero_point_energy_kJ_per_mol": 186.8, "symmetry_number": 1, "searched": {"relaxations by the learned potential": 132, "constitutions ranked by DFT": 1, "forms that DFT began to relax": 1}, "its_clusters_with_outer_waters": [{"hydrogen_bonds_given_to_the_outer_waters": 1, "hydrogen_bonds_taken_from_them": 2, "ωB97M-V_charge_on_them_e": -0.06, "ωB97M-V_chemical_potential_less_that_with_no_outer_waters_kJ_per_mol": 16.0}, {"hydrogen_bonds_given_to_the_outer_waters": 1, "hydrogen_bonds_taken_from_them": 2, "ωB97M-V_charge_on_them_e": -0.07, "ωB97M-V_chemical_potential_less_that_with_no_outer_waters_kJ_per_mol": 16.1}, {"hydrogen_bonds_given_to_the_outer_waters": 1, "hydrogen_bonds_taken_from_them": 2, "ωB97M-V_charge_on_them_e": -0.06, "ωB97M-V_chemical_potential_less_that_with_no_outer_waters_kJ_per_mol": 13.5}]}, {"species": "[Fe(C₃H₄N₂)₂(H₂O)₄]³⁺", "spin": "sextet", "spins_tried": ["sextet"], "ωB97M-V_⟨S²⟩": 8.755, "coordination_number": 6, "shape": "octahedral", "opposite_each_other": ["H₂O and H₂O", "H₂O and ring N of C₃H₄N₂", "H₂O and ring N of C₃H₄N₂"], "bonds_to_the_centre": [{"donor": "ring N of C₃H₄N₂", "B3LYP-D4_lengths_Å": [2.031, 2.041], "ωB97M-V_bond_orders": [0.34, 0.34]}, {"donor": "H₂O", "B3LYP-D4_lengths_Å": [2.051, 2.082, 2.087, 2.104], "ωB97M-V_bond_orders": [0.25, 0.23, 0.22, 0.21]}], "ωB97M-V_charges_e": {"Fe": 1.95, "C₃H₄N₂, on average": 0.23, "H₂O, on average": 0.15}, "ωB97M-V_spin_on_the_centre": 4.37, "the_ligands'_movable_protons_are_on": {"ring N": 2}, "most_positive_proton": {"on": "O", "ωB97M-V_charge_e": 0.457, "B3LYP-D4_bond_length_Å": 0.973}, "ωB97M-V_levels_eV": {"highest filled": -10.28, "lowest empty": -2.537}, "ωB97M-V_dipole_D": 14.78, "ωB97M-V_SMD_solvation_energy_kJ_per_mol": -1668.6, "B3LYP-D4_zero_point_energy_kJ_per_mol": 646.5, "symmetry_number": 2, "searched": {"relaxations by the learned potential": 880, "constitutions ranked by DFT": 30, "forms that DFT began to relax": 16}, "B3LYP-D4_harmonic_wavenumbers_cm⁻¹": "39 49 56 65 88 94 122 137 139 147 165 174 177 183 189 210 219 243 247 257 263 299 323 334 354 396 405 426 432 596 599 626 631 634 638 643 650 681 686 791 793 912 913 915 916 952 952 962 962 1059 1064 1069 1073 1128 1137 1202 1206 1280 1284 1369 1372 1430 1435 1530 1530 1543 1545 1568 1570 1573 1576 3269 3270 3277 3278 3286 3287 3559 3561 3715 3718 3721 3724 3794 3800 3800 3801", "B3LYP-D4_atoms_Å": "Fe 0.000 0.000 0.000; C -3.605 1.816 1.087; C -3.918 1.643 -0.264; C -2.797 1.024 -0.821; N -1.859 0.832 0.132; N -2.375 1.319 1.278; H -4.167 2.252 1.911; H -4.836 1.931 -0.769; H -2.612 0.711 -1.845; C -0.791 -1.684 -3.731; C -0.260 -0.481 -4.208; C 0.102 0.235 -3.067; N -0.189 -0.486 -1.963; N -0.728 -1.645 -2.393; H -1.201 -2.550 -4.247; H -0.155 -0.175 -5.246; H 0.549 1.221 -2.970; O 0.216 0.375 2.059; O 1.925 -0.805 0.063; O 0.882 1.813 -0.376; O -0.732 -1.883 0.502; H -1.823 1.280 2.136; H -1.027 -2.349 -1.716; H 0.899 1.014 2.328; H 0.291 -0.387 2.659; H 2.292 -1.043 0.932; H 2.155 -1.527 -0.548; H 0.442 2.643 -0.119; H 1.835 1.925 -0.215; H -1.584 -1.955 0.966; H -0.123 -2.515 0.924", "its_clusters_with_outer_waters": [{"hydrogen_bonds_given_to_the_outer_waters": 9, "hydrogen_bonds_taken_from_them": 1, "ωB97M-V_charge_on_them_e": 0.76, "B3LYP-D4_bonds_to_the_centre_Å": {"ring N of C₃H₄N₂": [2.085, 2.091], "H₂O": [2.014, 2.025, 2.034, 2.097]}, "ωB97M-V_chemical_potential_less_that_with_no_outer_waters_kJ_per_mol": -83.8}], "the_first_cluster's_B3LYP-D4_atoms_Å": "Fe 0.000 0.000 0.000; C -3.468 2.195 1.021; C -3.554 2.389 -0.359; C -2.487 1.655 -0.891; N -1.801 1.058 0.100; N -2.408 1.405 1.249; H -4.083 2.556 1.843; H -4.288 2.983 -0.898; H -2.177 1.531 -1.925; C -1.239 -1.547 -3.714; C -0.418 -0.555 -4.252; C 0.133 0.099 -3.142; N -0.321 -0.460 -2.008; N -1.151 -1.451 -2.377; H -1.867 -2.302 -4.182; H -0.249 -0.339 -5.303; H 0.822 0.939 -3.097; O 0.330 0.362 1.954; O 1.814 -1.050 -0.079; O 0.924 1.724 -0.556; O -0.943 -1.739 0.434; H -2.111 1.011 2.156; H -1.586 -2.026 -1.655; H 0.722 1.204 2.335; H 0.275 -0.326 2.656; H 2.063 -1.433 0.809; H 1.777 -1.838 -0.697; H 0.622 2.568 -0.095; H 1.916 1.690 -0.545; H -1.747 -1.762 1.043; H -0.396 -2.556 0.620; O -3.031 -1.869 2.003; H -2.922 -1.153 2.670; H -3.783 -1.605 1.418; O 3.527 1.118 -0.370; H 4.149 1.164 -1.113; H 3.179 0.200 -0.352; O -2.215 0.087 3.775; H -2.663 0.337 4.597; H -1.408 -0.401 4.036; O 0.420 -3.944 1.055; H 1.206 -3.546 1.488; H -0.195 -4.135 1.798; O 3.927 2.385 2.051; H 4.500 1.852 2.623; H 3.870 1.887 1.202; O 1.509 -3.260 -1.524; H 2.311 -3.761 -1.738; H 1.075 -3.766 -0.809; O 1.375 2.585 2.858; H 1.312 2.767 3.808; H 2.348 2.536 2.640; O -1.360 -3.741 3.178; H -1.734 -4.367 3.817; H -2.124 -3.263 2.783; O 2.314 -2.285 2.239; H 3.184 -2.390 2.651; H 1.693 -2.006 2.950; O 0.154 3.857 0.765; H -0.811 3.883 0.859; H 0.498 3.546 1.635; O -4.932 -1.119 0.188; H -5.849 -1.049 0.496; H -4.722 -0.234 -0.154; O 0.154 -1.567 3.880; H -0.370 -2.397 3.742; H 0.430 -1.561 4.809"}], "run_times": ["a search by a learned potential (OrbMol-v2, with a cheap continuum), with single points by B3LYP-D4 in C-PCM water in PySCF, 3 runs (3 to 28 atoms): 18 to 655 s each on 8 vCPUs (AMD EPYC).", "relaxation of the likeliest forms by B3LYP-D4 in C-PCM water, in PySCF, 5 runs (25 to 34 atoms): 299 to 1,803 s each on 16 vCPUs (AMD EPYC, Intel Xeon).", "a search by a learned potential (OrbMol-v2, with a cheap continuum), with single points and forces by B3LYP-D4 in C-PCM water in PySCF, 2 runs (28 atoms): 966 to 1,052 s each on 8 vCPUs (AMD EPYC).", "a search by a learned potential (OrbMol-v2, with a cheap continuum and a closed-shell stand-in for the centre), with single points and forces by B3LYP-D4 in C-PCM water in PySCF (25 atoms): 713 s on 8 vCPUs (AMD EPYC).", "relaxation of the likeliest forms by B3LYP-D4 in C-PCM water, in PySCF, 2 runs (3 to 9 atoms): 17 to 26 s each on 4 vCPUs (AMD EPYC).", "vibrations by B3LYP-D4 in C-PCM water, in PySCF, 2 runs (3 to 9 atoms): 5 to 80 s each on 4 vCPUs (AMD EPYC, Intel Xeon).", "def2-TZVPD single points in PySCF, in four functionals in SMD water, and in ωB97M-V also in C-PCM and a vacuum, 6 runs (3 to 28 atoms): 11 to 2,634 s each on 4 vCPUs (AMD EPYC, Intel Xeon).", "vibrations by B3LYP-D4 in C-PCM water, in PySCF (25 atoms): 727 s on 16 vCPUs (AMD EPYC).", "a search of outer waters by a learned potential (OrbMol-v2, with a cheap continuum), 5 runs (45 to 67 atoms): 779 to 1,720 s each on 32 vCPUs (AMD EPYC).", "relaxation with outer waters by B3LYP-D4 in C-PCM water, in PySCF, 2 runs (61 to 67 atoms): 1,497 to 2,664 s each on 32 vCPUs (AMD EPYC).", "vibrations with outer waters by B3LYP-D4 in C-PCM water, in PySCF, 14 runs (45 to 67 atoms): 1,292 to 6,008 s each on 32 vCPUs (AMD EPYC, Intel Xeon).", "def2-TZVPD single points in PySCF, in three functionals in SMD water, 2 runs (61 to 67 atoms): 1,015 to 1,968 s each on 32 vCPUs (AMD EPYC).", "relaxation with outer waters by B3LYP-D4 in C-PCM water, in PySCF, 3 runs (45 atoms): 387 to 581 s each on 16 vCPUs (AMD EPYC).", "def2-TZVPD single points in PySCF, in three functionals in SMD water, 3 runs (45 atoms): 629 to 768 s each on 16 vCPUs (AMD EPYC).", "a search by a learned potential (OrbMol-v2, with a cheap continuum), with single points by B3LYP-D4 in C-PCM water in PySCF (34 atoms): 432 s on 16 vCPUs (Intel Xeon).", "a search by a learned potential (OrbMol-v2, with a cheap continuum), with single points and forces by B3LYP-D4 in C-PCM water in PySCF, 2 runs (34 atoms): 900 to 972 s each on 16 vCPUs (Intel Xeon).", "a search by a learned potential (OrbMol-v2, with a cheap continuum and a closed-shell stand-in for the centre), with single points and forces by B3LYP-D4 in C-PCM water in PySCF (34 atoms): 923 s on 16 vCPUs (AMD EPYC).", "def2-TZVPD single points in PySCF, in four functionals in SMD water, and in ωB97M-V also in C-PCM and a vacuum, 6 runs (31 to 34 atoms): 1,450 to 2,770 s each on 8 vCPUs (AMD EPYC, Intel Xeon).", "vibrations by B3LYP-D4 in C-PCM water, in PySCF (31 atoms): 2,188 s on 32 vCPUs (Intel Xeon).", "ωB97M-V/def2-QZVPPD single point in SMD water, in PySCF (25 atoms): 296 s on 16 vCPUs (AMD EPYC).", "ωB97M-V/def2-QZVPPD single point in SMD water, in PySCF, 2 runs (3 to 9 atoms): 8 to 47 s each on 4 vCPUs (AMD EPYC).", "ωB97M-V/def2-QZVPPD single point in SMD water, in PySCF (31 atoms): 538 s on 32 vCPUs (AMD EPYC)."]}